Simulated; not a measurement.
{"material": "amorphous SiO₂/largely crystalline HfO₂ with an oxide layer of 75% U and 25% Al", "family": "dipole layers between amorphous silica and largely crystalline hafnia", "design": {"dopant": "U", "codopant": "Al", "share": 25}, "added_cations_1e14_per_cm2": {"Al": 1.81, "U": 5.44}, "method": "Learned potentials made this structure. NEP89 quenched the two films, and PET-MAD relaxed them, and then, with every mass set to 25 u, melted the middle of the stack at 5000 K, held it at 3200 K for 4.5 ps, cooled it to 1400 K in 9 ps and then to 100 K, and relaxed it. r²SCAN at 500 eV (PAW, Γ point, dipole correction) then relaxed it for up to 12 steps, towards 0.12 eV/Å. Atoms tagged 0 stayed where the potentials put them, and those tagged 2 moved as one body. The undoped stacks' and crystalline oxides' values were calculated beforehand in the DFT code, with the same PAW files. A threshold shift is the vacuum step of a blank, which is the same stack with a layer of HfO₂, less this stack's.", "check_against_measurements": "This method missed its check: for six elements, differences between mean shifts were 0.32 V off, where 0.25 was allowed and predicting no change gives 0.44. That supports a large change's direction, and not its size. The other quantities are unchecked. Measured with Al alone, in other stacks: +40 mV for each 10¹⁴/cm² (Suarez-Segovia et al., IEEE Electron Device Letters), and +0.12 V for 0.56 nm of its oxide (Zheng et al., IEEE Transactions on Electron Devices, 2022). No measured shift was compared for U.", "limits": "There is no silicon channel, gate metal or fixed charge, and the layer was put at the interface by hand. The potentials have no explicit long-range electrostatics. PET-MAD's energies favour large dipoles more than r²SCAN's do, so it probably exaggerates differences between layers. The slab's free faces can set its gap. The melt's height is fixed by an assumed volume for each oxide, which the added thickness mostly repeats.", "note": "This is one small glass. Its step scatters from glass to glass by 0.6 to 1.2 V, depending on the layer, so only the mean of many is a prediction. A state's shares are as the DFT code divides it among the atoms, and another division would give other shares.", "zero_of_the_shifts": "The blank only adds HfO₂ to HfO₂, which should shift nothing, yet its vacuum step lies 0.26 ± 0.05 V from that of the stack with no layer, for an unknown cause. So the zero of these shifts is unsure by about that much, and those from the blank were mostly more negative than the measured ones. This layer's mean shift is negative from the blank and positive from the stack with no layer, so the calculation doesn't show which way it moves a threshold.", "threshold_shift_of_all_cells_V": {"mean": -0.113, "standard_error": 0.063, "cells": 118, "mean_from_the_stack_with_no_layer": 0.161}, "r2SCAN": {"vacuum_step_hafnia_less_silica_eV": -1.153, "slab_gap_eV": 1.247, "highest_filled_state_shares": {"Si": 0.0, "O": 0.95, "Hf": 0.05, "Al": 0.0, "U": 0.0}, "lowest_empty_state_shares": {"Si": 0.0, "O": 0.1, "Hf": 0.0, "Al": 0.0, "U": 0.89}, "threshold_shift_V": -0.327, "largest_force_left_eV_per_angstrom": 0.232, "dopants": {"Al": {"effective_coordination_number": 4.36, "oxygen_bond_angstrom": 1.799, "share_of_its_oxygens_on_Si": 0.25, "share_of_its_oxygens_on_Hf": 0.75}, "U": {"effective_coordination_number": 4.84, "oxygen_bond_angstrom": 2.05, "share_of_its_oxygens_on_Si": 0.21, "share_of_its_oxygens_on_Hf": 0.79}}, "Si_O_Si_bridges": 41, "oxygens_on_one_Si": 14, "O_O_bonds": 0}, "structure_from_the_learned_potentials": {"cell_angstrom": [10.5, 10.5, 30.0], "elements": "Si O Si O O O O O O Si O O Si O O O Si O O O Si O O O Si O O O O O Si O Si Si Si Si Si Si O O O O O Si Si O O O Si O O Si O Si Si O O Si O Si O O O O Si O O O O O Si O O Hf O O O O O O O O Hf Hf O Hf O O Hf O O O O O O O O O Hf Hf Hf Hf Hf Hf Hf O Hf O O O O O Hf Hf Hf Hf O O O Hf O O O Hf O O O Hf O O O O O Hf Hf O O O O Hf O Hf O O O O O O O Al O Al U U U U O O O U O O O O O O O O O O O U O", "tags": "00101001100001000111111100000101000011100011011011010110011001000110111021122122111211212121211222121211122111121121221122221122221212211212122111111111111111111111111111111", "positions_angstrom": [[4.132, 8.754, 5.901], [2.688, 8.373, 5.199], [3.284, 6.348, 16.264], [7.721, 10.191, 6.262], [1.887, 2.008, 16.554], [3.812, 10.216, 6.509], [1.936, 1.716, 6.02], [4.413, 2.53, 10.235], [6.178, 0.065, 14.834], [5.612, 3.394, 6.613], [0.353, 2.418, 8.109], [10.269, 0.332, 6.615], [8.254, 7.881, 8.436], [9.517, 2.935, 10.269], [8.756, 3.938, 7.872], [3.432, 5.638, 8.319], [9.342, 2.672, 8.703], [2.091, 7.476, 12.238], [1.466, 6.217, 9.988], [2.244, 1.531, 10.884], [3.897, 9.042, 10.933], [5.82, 4.708, 10.553], [3.108, 9.652, 12.271], [1.268, 5.111, 12.493], [0.407, 1.832, 6.571], [3.043, 1.366, 8.289], [9.001, 9.326, 8.419], [4.945, 4.82, 6.19], [0.233, 7.231, 5.521], [10.057, 7.022, 11.649], [9.237, 6.753, 5.959], [3.296, 8.018, 9.812], [8.638, 3.799, 6.245], [2.546, 6.866, 8.944], [3.883, 5.871, 6.764], [1.753, 7.31, 6.047], [1.082, 6.428, 11.57], [6.399, 4.667, 12.079], [4.228, 10.394, 10.092], [9.83, 2.774, 5.744], [2.514, 5.866, 5.869], [5.71, 3.415, 8.217], [2.053, 0.043, 14.583], [9.336, 0.132, 12.495], [7.04, 8.724, 6.043], [0.639, 8.135, 14.574], [5.372, 8.194, 13.987], [8.46, 1.379, 8.225], [5.743, 3.276, 9.8], [8.861, 10.102, 13.963], [4.424, 7.41, 6.789], [8.764, 7.935, 11.374], [5.634, 8.903, 5.239], [6.06, 7.609, 12.648], [8.277, 2.79, 11.297], [9.16, 6.843, 7.582], [8.917, 5.226, 5.531], [3.466, 1.297, 9.84], [8.083, 7.452, 9.967], [3.354, 1.25, 6.72], [6.888, 8.104, 7.565], [4.452, 1.132, 13.239], [7.098, 3.296, 5.948], [4.581, 2.198, 6.209], [8.854, 0.055, 7.375], [8.553, 1.539, 12.265], [7.136, 1.252, 17.322], [1.863, 7.658, 7.666], [7.621, 2.221, 15.113], [5.26, 8.301, 11.432], [5.433, 9.17, 15.284], [8.114, 7.74, 5.296], [9.105, 1.307, 24.746], [9.345, 8.987, 18.986], [6.511, 8.733, 16.397], [6.296, 1.305, 24.797], [9.106, 4.809, 24.744], [4.789, 6.601, 16.777], [1.366, 3.056, 22.985], [3.862, 8.306, 24.748], [9.568, 9.029, 16.803], [7.99, 1.464, 21.121], [3.553, 3.205, 20.483], [10.4, 10.054, 24.373], [4.808, 5.009, 20.729], [9.004, 3.179, 20.692], [3.856, 1.312, 24.742], [2.272, 4.734, 21.186], [7.734, 1.306, 23.274], [9.702, 1.112, 16.359], [3.897, 6.555, 22.788], [2.832, 1.299, 21.07], [9.112, 8.308, 24.747], [4.216, 1.353, 16.302], [3.302, 3.153, 14.182], [3.853, 4.809, 24.748], [6.295, 4.805, 24.798], [3.891, 3.063, 22.788], [6.81, 6.8, 17.177], [5.15, 6.556, 24.373], [2.476, 8.414, 13.917], [2.485, 4.807, 23.272], [8.082, 3.182, 16.987], [7.033, 0.994, 19.393], [8.321, 6.356, 20.13], [6.616, 3.056, 22.984], [10.403, 6.556, 24.369], [7.372, 4.948, 16.949], [8.317, 6.976, 15.57], [8.789, 7.032, 18.196], [4.789, 3.135, 18.886], [9.142, 3.055, 22.79], [1.776, 4.494, 14.286], [3.685, 3.113, 17.262], [7.733, 4.806, 23.273], [3.896, 10.052, 20.7], [9.145, 10.055, 22.789], [1.047, 4.807, 24.795], [0.427, 0.309, 12.454], [1.308, 6.459, 20.557], [1.046, 1.305, 24.801], [6.302, 8.308, 24.799], [6.62, 10.055, 22.981], [5.146, 3.056, 24.371], [8.735, 8.14, 20.748], [10.005, 3.405, 17.411], [6.621, 6.558, 22.987], [5.153, 10.054, 24.372], [1.37, 10.057, 22.985], [3.896, 10.053, 22.79], [2.548, 8.123, 21.227], [9.146, 6.558, 22.787], [7.762, 4.74, 21.184], [2.489, 8.307, 23.273], [2.482, 1.307, 23.274], [5.267, 0.78, 20.153], [6.455, 6.657, 19.19], [1.372, 6.558, 22.979], [2.335, 3.044, 18.832], [10.396, 3.055, 24.374], [1.966, 10.19, 17.661], [7.738, 8.306, 23.274], [1.053, 8.305, 24.796], [2.878, 6.314, 19.295], [7.011, 2.422, 10.338], [9.937, 0.391, 18.92], [5.805, 3.44, 12.917], [5.326, 8.456, 21.136], [10.128, 5.424, 20.162], [2.232, 8.524, 18.267], [9.044, 9.533, 11.342], [2.805, 0.26, 16.211], [10.16, 7.19, 16.119], [0.642, 1.831, 18.146], [5.271, 2.284, 14.541], [2.153, 1.3, 12.944], [2.829, 4.777, 16.418], [3.774, 8.802, 19.1], [3.853, 9.274, 15.638], [8.115, 0.225, 15.782], [7.652, 7.796, 12.535], [2.999, 6.502, 14.635], [7.896, 2.915, 19.014], [0.205, 2.519, 20.006], [0.764, 8.032, 19.179], [2.132, 7.364, 16.901], [0.286, 5.442, 15.405], [0.936, 2.718, 13.649], [5.403, 3.546, 15.973], [5.905, 6.01, 12.771], [7.501, 9.676, 18.912], [4.544, 6.875, 20.377], [7.993, 4.246, 11.984]]}, "structure_after_r2SCAN": {"cell_angstrom": [10.5, 10.5, 30.0], "elements": "Si O Si O O O O O O Si O O Si O O O Si O O O Si O O O Si O O O O O Si O Si Si Si Si Si Si O O O O O Si Si O O O Si O O Si O Si Si O O Si O Si O O O O Si O O O O O Si O O Hf O O O O O O O O Hf Hf O Hf O O Hf O O O O O O O O O Hf Hf Hf Hf Hf Hf Hf O Hf O O O O O Hf Hf Hf Hf O O O Hf O O O Hf O O O Hf O O O O O Hf Hf O O O O Hf O Hf O O O O O O O Al O Al U U U U O O O U O O O O O O O O O O O U O", "tags": "00101001100001000111111100000101000011100011011011010110011001000110111021122122111211212121211222121211122111121121221122221122221212211212122111111111111111111111111111111", "positions_angstrom": [[4.132, 8.754, 5.901], [2.688, 8.373, 5.199], [3.071, 6.07, 16.13], [7.721, 10.191, 6.262], [1.754, 1.727, 16.609], [3.812, 10.216, 6.509], [1.936, 1.716, 6.02], [4.342, 2.5, 10.238], [5.988, -0.184, 14.837], [5.612, 3.394, 6.613], [0.353, 2.418, 8.109], [10.269, 0.332, 6.615], [8.254, 7.881, 8.436], [9.452, 2.908, 10.283], [8.756, 3.938, 7.872], [3.432, 5.638, 8.319], [9.342, 2.672, 8.703], [1.9, 7.363, 12.211], [1.422, 6.178, 9.922], [2.169, 1.401, 10.881], [3.866, 9.001, 10.961], [5.78, 4.635, 10.553], [3.001, 9.52, 12.279], [1.136, 4.952, 12.37], [0.407, 1.832, 6.571], [3.043, 1.366, 8.289], [9.001, 9.326, 8.419], [4.945, 4.82, 6.19], [0.233, 7.231, 5.521], [9.93, 6.865, 11.575], [9.237, 6.753, 5.959], [3.276, 7.985, 9.846], [8.638, 3.799, 6.245], [2.546, 6.866, 8.944], [3.883, 5.871, 6.764], [1.753, 7.31, 6.047], [0.957, 6.3, 11.48], [6.296, 4.532, 12.09], [4.2, 10.36, 10.135], [9.83, 2.774, 5.744], [2.514, 5.866, 5.869], [5.71, 3.415, 8.217], [1.876, -0.086, 14.537], [9.195, 0.024, 12.59], [7.04, 8.724, 6.043], [0.442, 7.996, 14.572], [5.278, 7.941, 14.034], [8.46, 1.379, 8.225], [5.693, 3.216, 9.788], [8.731, 10.083, 14.091], [4.424, 7.41, 6.789], [8.65, 7.812, 11.383], [5.634, 8.903, 5.239], [5.963, 7.444, 12.663], [8.206, 2.695, 11.296], [9.16, 6.843, 7.582], [8.917, 5.226, 5.531], [3.428, 1.252, 9.844], [7.993, 7.431, 9.946], [3.354, 1.25, 6.72], [6.888, 8.104, 7.565], [4.388, 0.952, 13.164], [7.098, 3.296, 5.948], [4.581, 2.198, 6.209], [8.854, 0.055, 7.375], [8.486, 1.436, 12.252], [6.608, 1.368, 17.07], [1.863, 7.658, 7.666], [7.61, 1.985, 15.011], [5.212, 8.247, 11.488], [5.227, 8.931, 15.296], [8.114, 7.74, 5.296], [8.653, 1.077, 24.612], [9.101, 8.879, 18.94], [6.233, 8.52, 16.485], [5.844, 1.074, 24.662], [8.654, 4.579, 24.609], [4.566, 6.294, 16.66], [0.914, 2.826, 22.85], [3.409, 8.075, 24.613], [9.442, 8.857, 16.768], [7.474, 1.388, 20.9], [3.266, 2.975, 20.446], [9.948, 9.824, 24.238], [4.52, 4.65, 20.591], [8.608, 3.035, 20.587], [3.404, 1.082, 24.608], [1.928, 4.511, 21.063], [7.281, 1.076, 23.139], [9.292, 0.978, 16.785], [3.445, 6.325, 22.653], [2.513, 1.061, 20.867], [8.659, 8.078, 24.612], [4.024, 1.147, 16.167], [3.063, 2.917, 13.987], [3.401, 4.579, 24.613], [5.843, 4.575, 24.663], [3.438, 2.833, 22.653], [6.566, 6.537, 17.11], [4.698, 6.326, 24.238], [2.27, 8.255, 13.88], [2.032, 4.577, 23.137], [8.065, 3.03, 16.832], [6.462, 1.107, 19.145], [7.955, 6.219, 20.088], [6.164, 2.826, 22.849], [9.95, 6.326, 24.234], [7.297, 4.77, 16.688], [8.148, 6.9, 15.5], [8.413, 6.927, 18.168], [4.625, 2.512, 18.859], [8.69, 2.825, 22.655], [1.552, 4.34, 14.178], [3.492, 2.848, 17.189], [7.28, 4.576, 23.138], [3.494, 9.75, 20.586], [8.693, 9.824, 22.654], [0.594, 4.577, 24.66], [0.308, 0.156, 12.477], [0.948, 6.199, 20.405], [0.593, 1.075, 24.666], [5.85, 8.078, 24.664], [6.167, 9.825, 22.846], [4.693, 2.826, 24.236], [8.28, 8.067, 20.608], [9.99, 3.256, 17.407], [6.169, 6.327, 22.852], [4.701, 9.824, 24.237], [0.917, 9.826, 22.85], [3.443, 9.823, 22.656], [2.101, 7.88, 21.068], [8.693, 6.328, 22.652], [7.347, 4.547, 21.052], [2.036, 8.077, 23.139], [2.03, 1.077, 23.139], [5.048, 0.174, 20.082], [6.105, 6.361, 19.103], [0.92, 6.328, 22.844], [2.154, 3.004, 18.758], [9.944, 2.825, 24.239], [1.859, 9.883, 17.596], [7.285, 8.076, 23.14], [0.6, 8.075, 24.662], [2.575, 6.008, 19.166], [6.938, 2.336, 10.342], [10.309, -0.028, 19.179], [5.648, 3.306, 12.897], [4.92, 8.1, 21.12], [9.721, 5.226, 20.087], [1.988, 8.21, 18.152], [8.897, 9.408, 11.461], [2.61, 0.049, 16.172], [9.961, 7.02, 16.091], [0.476, 1.64, 18.267], [5.139, 2.086, 14.47], [1.99, 1.201, 12.928], [2.601, 4.5, 16.256], [3.515, 8.406, 19.024], [3.638, 9.053, 15.564], [7.82, 0.049, 15.928], [7.557, 7.582, 12.549], [2.798, 6.286, 14.512], [7.689, 2.834, 18.809], [-0.1, 2.401, 19.997], [0.447, 7.662, 18.922], [1.931, 7.086, 16.768], [0.038, 5.304, 15.258], [0.675, 2.566, 13.605], [5.098, 3.404, 15.855], [5.752, 5.858, 12.777], [7.574, 10.037, 18.457], [4.17, 6.559, 20.306], [7.885, 4.111, 12.053]]}, "run_times": ["melt and quench of 2 cells with the learned potential PET-MAD, 64 runs (173 atoms): 2,999 to 6,741 s each on 4 vCPUs (AMD EPYC, Intel Xeon).", "r²SCAN relaxation, 126 runs (173 atoms): 633 to 6,068 s each on 16 vCPUs (AMD EPYC, Intel Xeon).", "HSE06 single point, 4 runs (173 atoms): 687 to 966 s each on 16 vCPUs (AMD EPYC, Intel Xeon)."]}